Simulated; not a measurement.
{"material": "ZrOs on H-terminated diamond(111)", "family": "contacts to diamond", "design": {"semiconductor": "diamond", "face": "(111)", "contact": "ZrOs", "termination": "H"}, "name": "ZrOs on H-terminated diamond(111)", "semiconductor": "diamond", "semiconductor_face": "(111)", "contact": "ZrOs", "contact_structure": "relaxed from COD 1523503", "contact_space_group": "Pm-3m", "spin": "none, so any magnetic order is left out", "terminating_element": "H", "segregated_element": null, "method": "Periodic cells of alternating semiconductor and contact, each with two interfaces and its own orientation of the contact, which takes the strain. The learned potential PET-MAD chose each cell's endings and arrangement. Our DFT code then relaxed all but the semiconductor's middle in r²SCAN (PAW, 480 eV). A barrier joins r²SCAN's Fermi level to the bulk's HSE06 band edges through the electrostatic potential in that middle, with spin–orbit coupling in the valence edge. It and the interface energy are means of the cell's two interfaces. The interface energy is against the bulk semiconductor and the strained contact, whose strain energy is the learned potential's, at the chemical potentials given, which are in the middle of any range that is left free, and against the pure element for any added atoms. That with no reservoir has each cell at the potentials that favour it least, of those that the two crystals allow. A relaxation has settled once its forces are under 0.12 eV/Å and the next step promises under 0.03 eV, or once they are under 0.35 eV/Å and two steps have gained under 0.03 eV.", "check_against_measurements": {"summary": "This method failed its comparison with measurements on such contacts. Against published hole barriers of 38 contacts on bare or terminated diamond, it was 0.62 eV off (root mean square), and 0.31 eV too high on average. The difference between two contacts or terminations was 0.66 eV off, which ties with the 0.67 eV of predicting none. Compounds and interface energies are unchecked. That comparison came before terminated faces were made to keep their order, and a rerun of most of those cases was no better. The calculated gap is 5.30 eV, against a measured 5.47 (as quoted by Baumann and Nemanich, Journal of Applied Physics 83, 2072, 1998). So these values are this method's, and aren't known to be a real contact's.", "properties": {}}, "notes": ["every interface is clean and at 0 K; the search lets the outer 3 to 4 Å of each crystal mix, which for a reactive metal can take up most or all of the contact, as that may be only 11 Å thick", "the search is short and can miss the lowest arrangement, and the barriers have no image lowering or band bending", "the k-mesh is shifted to leave out the zone's centre, so states at a band's very edge aren't sampled; a negative barrier means that the Fermi level lies in the band, and its size is rough", "VASP supplied the band edges' small steps from the k-mesh to the true extrema, and the spin–orbit shift", "each face has one terminating atom for each of its outer atoms, and the search favoured arrangements that keep that layer on it under the contact"], "electron_barrier_eV": 4.04, "hole_barrier_eV": 1.25, "hse06_band_gap_eV": 5.3, "interface_energy_J_per_m2": 1.06, "interface_energy_with_no_reservoir_J_per_m2": 1.37, "values_are": "means over the cells", "cells_without_a_result": 0, "barrier_standard_error_eV": 0.36, "barrier_standard_error_is": "from these cells' scatter", "chemical_potentials_against_the_elements_eV": {"C": 0.0, "Zr": -0.63, "Os": -0.63}, "cells": [{"contact_face": "(100)", "contact_strains_percent": [-2.1, -5.8], "area_angstrom2": 49.4, "formula": "C180H18Os20Zr25", "electron_barrier_eV": 4.43, "hole_barrier_eV": 0.87, "interface_energy_J_per_m2": 1.07, "rough_electron_barriers_at_the_semiconductors_upper_and_lower_faces_from_the_field_in_its_middle_eV": [4.24, 4.62], "k_mesh": [6, 2, 1], "largest_force_eV_per_angstrom": 0.117, "relaxation_settled": true, "thickest_mixed_layer_angstrom": 0.0, "contact_atoms": 45, "contact_atoms_over_3.6_angstrom_from_the_semiconductors": 45, "structure_from_the_learned_potential": {"lattice_angstrom": [[0.0, 4.361, 0.0], [-11.33, -2.18, 0.0], [4.815, 0.617, 40.009]], "species": ["Os", "Os", "Os", "Os", "Os", "Zr", "Zr", "Zr", "Zr", "Zr", "H", "H", "H", "H", "H", "H", "H", "H", "H", "C", "C", "C", "C", "C", "C", "C", "C", "C", "C", "C", "C", "C", "C", "C", "C", "C", "C", "C", "C", "C", "C", "C", "C", "C", "C", "C", "C", "C", "C", "C", "C", "C", "C", "C", "C", "C", "C", "C", "C", "C", "C", "C", "C", "C", "C", "C", "C", "C", "C", "C", "C", "C", "C", "C", "C", "C", "C", "C", "C", "C", "C", "C", "C", "C", "C", "C", "C", "C", "C", "C", "C", "C", "C", "C", "C", "C", "C", "C", "C", "C", "C", "C", "C", "C", "C", "C", "C", "C", "C", "C", "C", "C", "C", "C", "C", "C", "C", "C", "C", "C", "C", "C", "C", "C", "C", "C", "C", "C", "C", "C", "C", "C", "C", "C", "C", "C", "C", "C", "C", "C", "C", "C", "C", "C", "C", "C", "C", "C", "C", "C", "C", "C", "C", "C", "C", "C", "C", "C", "C", "C", "C", "C", "C", "C", "C", "C", "C", "C", "C", "C", "C", "C", "C", "C", "C", "C", "C", "C", "C", "C", "C", "C", "C", "C", "C", "C", "C", "C", "C", "C", "C", "C", "C", "C", "C", "C", "C", "C", "C", "H", "H", "H", "H", "H", "H", "H", "H", "H", "Zr", "Zr", "Zr", "Zr", "Zr", "Os", "Os", "Os", "Os", "Os", "Zr", "Zr", "Zr", "Zr", "Zr", "Os", "Os", "Os", "Os", "Os", "Zr", "Zr", "Zr", "Zr", "Zr", "Os", "Os", "Os", "Os", "Os", "Zr", "Zr", "Zr", "Zr", "Zr"], "cartesian_positions_angstrom": [[-3.773, 3.427, -15.861], [-1.506, 1.248, -15.859], [-6.039, 1.248, -15.86], [-10.57, 1.247, -15.863], [-8.306, -0.933, -15.864], [-8.303, 1.244, -14.243], [-10.566, -0.938, -14.242], [-3.77, 1.24, -14.24], [-1.501, 3.43, -14.24], [-6.038, -0.932, -14.242], [-7.545, -0.009, -11.618], [-8.811, 2.187, -11.618], [-10.069, 0.01, -11.618], [-2.517, 0.007, -11.616], [-5.021, 0.008, -11.614], [-6.289, 2.175, -11.614], [0.0, 4.355, -11.62], [-3.769, 2.192, -11.619], [-1.253, 2.172, -11.614], [-7.549, -0.004, -10.497], [-10.072, -0.003, -10.496], [-8.809, 2.174, -10.497], [-5.032, 0.0, -10.493], [-2.513, 0.001, -10.496], [-6.29, 2.181, -10.496], [-3.772, 2.181, -10.498], [0.003, 0.001, -10.5], [-1.254, 2.181, -10.495], [0.003, 2.91, -10.023], [-8.809, 0.72, -10.023], [-10.066, -1.456, -10.023], [-6.292, 0.726, -10.023], [-5.031, 2.907, -10.021], [-3.772, 0.727, -10.024], [-7.551, -1.458, -10.022], [-1.254, 0.727, -10.023], [-2.513, 2.908, -10.022], [-10.067, -1.454, -8.472], [-8.809, 0.729, -8.472], [-1.257, 0.731, -8.472], [-2.517, 2.906, -8.472], [0.001, 2.909, -8.472], [-6.29, 0.727, -8.475], [-7.551, -1.453, -8.472], [-5.034, 2.91, -8.472], [-3.78, 0.727, -8.473], [0.004, 1.454, -7.959], [-1.259, 3.637, -7.96], [-10.068, 1.454, -7.96], [-8.809, -0.725, -7.962], [-2.52, 1.452, -7.961], [-7.548, 1.453, -7.962], [-5.036, 1.458, -7.962], [-3.775, 3.635, -7.961], [-6.293, -0.724, -7.961], [-1.258, 3.639, -6.417], [-8.811, -0.725, -6.419], [-2.517, 1.454, -6.418], [-10.068, 1.459, -6.418], [-11.33, -0.722, -6.416], [-3.778, 3.633, -6.419], [-7.551, 1.453, -6.42], [-5.036, 1.456, -6.42], [-6.29, -0.725, -6.42], [-10.069, 0.004, -5.908], [0.002, 4.365, -5.906], [-8.807, 2.182, -5.908], [-2.52, -0.001, -5.907], [-7.55, -0.0, -5.909], [-1.26, 2.186, -5.905], [-3.777, 2.18, -5.906], [-5.034, 0.004, -5.907], [-6.294, 2.183, -5.908], [-10.072, 0.003, -4.368], [0.001, 0.002, -4.366], [-8.811, 2.184, -4.369], [-2.514, 0.003, -4.367], [-7.554, 0.001, -4.367], [-1.259, 2.183, -4.364], [-3.773, 2.182, -4.367], [-5.032, -0.001, -4.367], [-6.295, 2.182, -4.367], [-5.033, 2.906, -3.854], [-2.517, 2.911, -3.853], [-3.773, 0.728, -3.854], [0.0, 2.91, -3.854], [-1.256, 0.73, -3.852], [-8.813, 0.731, -3.856], [-10.069, -1.451, -3.854], [-6.292, 0.727, -3.855], [-7.553, -1.452, -3.853], [-5.036, 2.907, -2.313], [-2.518, 2.907, -2.313], [-3.777, 0.727, -2.313], [0.0, 2.907, -2.313], [-1.259, 0.727, -2.313], [-8.812, 0.727, -2.313], [-10.071, -1.454, -2.313], [-6.294, 0.727, -2.313], [-7.553, -1.454, -2.313], [-3.777, -0.727, -1.799], [-1.259, 3.634, -1.799], [-2.518, 1.454, -1.799], [-10.071, 1.454, -1.799], [0.0, 1.454, -1.799], [-7.553, 1.454, -1.799], [-8.812, -0.727, -1.799], [-5.036, 1.454, -1.799], [-6.294, -0.727, -1.799], [-3.777, -0.727, -0.257], [-1.259, 3.634, -0.257], [-2.518, 1.454, -0.257], [-10.071, 1.454, -0.257], [0.0, 1.454, -0.257], [-7.553, 1.454, -0.257], [-8.812, -0.727, -0.257], [-5.036, 1.454, -0.257], [-6.294, -0.727, -0.257], [-2.518, 0.0, 0.257], [0.0, 4.361, 0.257], [-1.259, 2.18, 0.257], [-8.812, 2.18, 0.257], [-10.071, 0.0, 0.257], [-6.294, 2.18, 0.257], [-7.553, 0.0, 0.257], [-3.777, 2.18, 0.257], [-5.036, 0.0, 0.257], [-2.518, 0.0, 1.799], [0.0, 4.361, 1.799], [-1.259, 2.18, 1.799], [-8.812, 2.18, 1.799], [-10.071, 0.0, 1.799], [-6.294, 2.18, 1.799], [-7.553, 0.0, 1.799], [-3.777, 2.18, 1.799], [-5.036, 0.0, 1.799], [-1.259, 0.727, 2.313], [-10.071, -1.454, 2.313], [0.0, 2.907, 2.313], [-7.553, -1.454, 2.313], [-8.812, 0.727, 2.313], [-5.036, 2.907, 2.313], [-6.294, 0.727, 2.313], [-2.518, 2.907, 2.313], [-3.777, 0.727, 2.313], [-1.258, 0.728, 3.854], [-10.071, -1.452, 3.854], [0.002, 2.908, 3.853], [-7.551, -1.45, 3.855], [-8.81, 0.729, 3.853], [-5.034, 2.909, 3.855], [-6.292, 0.729, 3.852], [-2.515, 2.909, 3.855], [-3.776, 0.73, 3.854], [-8.812, -0.724, 4.364], [-11.329, -0.726, 4.367], [-6.292, -0.723, 4.367], [-2.517, 1.455, 4.366], [-3.775, -0.723, 4.366], [-5.034, 1.455, 4.368], [-10.07, 1.455, 4.367], [-1.256, 3.635, 4.367], [-7.551, 1.456, 4.365], [-8.815, -0.729, 5.905], [-6.296, -0.732, 5.908], [-3.78, 3.632, 5.908], [-0.003, 1.45, 5.907], [-2.521, 1.45, 5.907], [-10.07, 1.452, 5.909], [-5.038, 1.452, 5.91], [-1.262, 3.633, 5.908], [-7.556, 1.451, 5.907], [-10.074, -0.003, 6.418], [-7.555, -0.004, 6.418], [-6.298, 2.178, 6.421], [-2.521, -0.003, 6.422], [-1.262, 2.178, 6.418], [-8.812, 2.18, 6.42], [-0.001, 4.357, 6.419], [-5.038, -0.003, 6.419], [-3.779, 2.178, 6.418], [-6.296, 2.18, 7.97], [-7.555, -0.003, 7.971], [-2.518, 0.001, 7.971], [-10.07, -0.002, 7.97], [-1.263, 2.178, 7.971], [-0.001, -0.004, 7.97], [-5.041, 0.0, 7.971], [-8.814, 2.179, 7.97], [-3.778, 2.179, 7.971], [-6.299, 0.727, 8.443], [-8.812, 0.726, 8.446], [-0.001, 2.902, 8.442], [-3.779, 0.725, 8.442], [-7.554, -1.457, 8.441], [-2.52, 2.909, 8.442], [-1.258, 0.724, 8.444], [-10.073, -1.454, 8.442], [-5.038, 2.907, 8.444], [-8.809, 0.723, 9.563], [-6.304, 0.726, 9.561], [-0.003, 2.904, 9.559], [-3.78, 0.719, 9.56], [-2.516, 2.911, 9.559], [-1.257, 0.732, 9.562], [-7.55, -1.445, 9.559], [-10.071, -1.459, 9.559], [-5.035, 2.909, 9.562], [-3.482, 1.876, 12.247], [-10.282, -0.304, 12.249], [-1.218, 4.048, 12.248], [-8.018, 1.866, 12.252], [-5.748, -0.314, 12.252], [-3.489, -0.313, 13.875], [-5.755, 1.866, 13.875], [-8.021, -0.314, 13.876], [-10.287, 1.868, 13.876], [-1.224, 1.867, 13.876], [-10.287, -0.312, 15.646], [-8.021, 1.868, 15.646], [-3.488, 1.868, 15.645], [-1.223, 4.048, 15.645], [-5.754, -0.313, 15.646], [-10.288, 1.865, 17.318], [-8.021, -0.316, 17.319], [-3.489, -0.315, 17.318], [-1.223, 1.865, 17.318], [-5.755, 1.865, 17.318], [-10.284, -0.314, 19.01], [-8.018, 1.866, 19.01], [-3.486, 1.866, 19.009], [-1.22, 4.047, 19.01], [-5.752, -0.314, 19.009], [-10.286, 1.864, 20.702], [-8.021, -0.316, 20.702], [-3.489, -0.316, 20.701], [-1.222, 1.864, 20.701], [-5.755, 1.864, 20.701], [-10.285, -0.314, 22.375], [-8.02, 1.867, 22.375], [-3.487, 1.867, 22.373], [-1.221, 4.047, 22.374], [-5.754, -0.314, 22.373]]}, "structure_relaxed_in_r2scan": {"lattice_angstrom": [[0.0, 4.361, 0.0], [-11.33, -2.18, 0.0], [4.811, 0.613, 41.37]], "species": ["Os", "Os", "Os", "Os", "Os", "Zr", "Zr", "Zr", "Zr", "Zr", "H", "H", "H", "H", "H", "H", "H", "H", "H", "C", "C", "C", "C", "C", "C", "C", "C", "C", "C", "C", "C", "C", "C", "C", "C", "C", "C", "C", "C", "C", "C", "C", "C", "C", "C", "C", "C", "C", "C", "C", "C", "C", "C", "C", "C", "C", "C", "C", "C", "C", "C", "C", "C", "C", "C", "C", "C", "C", "C", "C", "C", "C", "C", "C", "C", "C", "C", "C", "C", "C", "C", "C", "C", "C", "C", "C", "C", "C", "C", "C", "C", "C", "C", "C", "C", "C", "C", "C", "C", "C", "C", "C", "C", "C", "C", "C", "C", "C", "C", "C", "C", "C", "C", "C", "C", "C", "C", "C", "C", "C", "C", "C", "C", "C", "C", "C", "C", "C", "C", "C", "C", "C", "C", "C", "C", "C", "C", "C", "C", "C", "C", "C", "C", "C", "C", "C", "C", "C", "C", "C", "C", "C", "C", "C", "C", "C", "C", "C", "C", "C", "C", "C", "C", "C", "C", "C", "C", "C", "C", "C", "C", "C", "C", "C", "C", "C", "C", "C", "C", "C", "C", "C", "C", "C", "C", "C", "C", "C", "C", "C", "C", "C", "C", "C", "C", "C", "C", "C", "C", "H", "H", "H", "H", "H", "H", "H", "H", "H", "Zr", "Zr", "Zr", "Zr", "Zr", "Os", "Os", "Os", "Os", "Os", "Zr", "Zr", "Zr", "Zr", "Zr", "Os", "Os", "Os", "Os", "Os", "Zr", "Zr", "Zr", "Zr", "Zr", "Os", "Os", "Os", "Os", "Os", "Zr", "Zr", "Zr", "Zr", "Zr"], "cartesian_positions_angstrom": [[-3.769, 3.451, -16.798], [-1.503, 1.27, -16.798], [-6.035, 1.27, -16.798], [-10.567, 1.27, -16.798], [-8.301, -0.91, -16.798], [-8.301, 1.27, -15.209], [-10.566, -0.91, -15.209], [-3.769, 1.271, -15.21], [-1.502, 3.451, -15.21], [-6.036, -0.91, -15.21], [-7.553, -0.002, -11.613], [-8.811, 2.18, -11.614], [-10.071, -0.0, -11.612], [-2.517, 0.002, -11.61], [-5.037, 0.001, -11.612], [-6.297, 2.179, -11.612], [0.001, 4.361, -11.612], [-3.781, 2.175, -11.61], [-1.259, 2.18, -11.61], [-7.553, -0.001, -10.51], [-10.072, 0.0, -10.508], [-8.811, 2.181, -10.511], [-5.037, 0.0, -10.509], [-2.518, 0.001, -10.506], [-6.294, 2.181, -10.509], [-3.778, 2.18, -10.507], [-0.0, 0.001, -10.508], [-1.261, 2.182, -10.507], [-0.001, 2.908, -10.024], [-8.811, 0.727, -10.025], [-10.07, -1.454, -10.024], [-6.295, 0.727, -10.025], [-5.036, 2.908, -10.024], [-3.778, 0.726, -10.024], [-7.552, -1.454, -10.024], [-1.259, 0.728, -10.024], [-2.52, 2.908, -10.023], [-10.071, -1.452, -8.475], [-8.812, 0.728, -8.476], [-1.259, 0.726, -8.476], [-2.519, 2.907, -8.476], [0.001, 2.907, -8.475], [-6.295, 0.727, -8.476], [-7.553, -1.452, -8.476], [-5.036, 2.907, -8.475], [-3.777, 0.727, -8.476], [-0.001, 1.453, -7.963], [-1.26, 3.633, -7.962], [-10.07, 1.454, -7.963], [-8.813, -0.726, -7.963], [-2.518, 1.453, -7.963], [-7.554, 1.455, -7.964], [-5.036, 1.453, -7.963], [-3.777, 3.634, -7.963], [-6.294, -0.726, -7.963], [-1.259, 3.634, -6.421], [-8.812, -0.726, -6.421], [-2.518, 1.454, -6.421], [-10.071, 1.454, -6.421], [-11.33, -0.727, -6.421], [-3.777, 3.634, -6.421], [-7.552, 1.454, -6.422], [-5.036, 1.454, -6.421], [-6.295, -0.726, -6.421], [-10.071, 0.0, -5.908], [-0.0, 4.36, -5.908], [-8.812, 2.18, -5.91], [-2.518, -0.0, -5.908], [-7.554, 0.0, -5.908], [-1.259, 2.18, -5.908], [-3.777, 2.181, -5.908], [-5.036, 0.0, -5.908], [-6.294, 2.181, -5.908], [-10.071, -0.001, -4.366], [-0.0, 0.0, -4.367], [-8.812, 2.18, -4.368], [-2.517, 0.001, -4.366], [-7.554, -0.0, -4.366], [-1.259, 2.182, -4.367], [-3.777, 2.181, -4.367], [-5.035, 0.001, -4.367], [-6.294, 2.18, -4.366], [-5.036, 2.908, -3.854], [-2.518, 2.908, -3.854], [-3.776, 0.727, -3.854], [0.0, 2.907, -3.854], [-1.258, 0.728, -3.854], [-8.813, 0.727, -3.854], [-10.071, -1.455, -3.854], [-6.295, 0.726, -3.854], [-7.554, -1.454, -3.854], [-5.036, 2.907, -2.313], [-2.518, 2.907, -2.313], [-3.777, 0.727, -2.313], [0.0, 2.907, -2.313], [-1.259, 0.727, -2.313], [-8.812, 0.727, -2.313], [-10.071, -1.454, -2.313], [-6.294, 0.727, -2.313], [-7.553, -1.454, -2.313], [-3.777, -0.727, -1.799], [-1.259, 3.634, -1.799], [-2.518, 1.454, -1.799], [-10.071, 1.454, -1.799], [0.0, 1.454, -1.799], [-7.553, 1.454, -1.799], [-8.812, -0.727, -1.799], [-5.036, 1.454, -1.799], [-6.294, -0.727, -1.799], [-3.777, -0.727, -0.257], [-1.259, 3.634, -0.257], [-2.518, 1.454, -0.257], [-10.071, 1.454, -0.257], [0.0, 1.454, -0.257], [-7.553, 1.454, -0.257], [-8.812, -0.727, -0.257], [-5.036, 1.454, -0.257], [-6.294, -0.727, -0.257], [-2.518, 0.0, 0.257], [0.0, 4.361, 0.257], [-1.259, 2.18, 0.257], [-8.812, 2.18, 0.257], [-10.071, 0.0, 0.257], [-6.294, 2.18, 0.257], [-7.553, 0.0, 0.257], [-3.777, 2.18, 0.257], [-5.036, 0.0, 0.257], [-2.518, 0.0, 1.799], [0.0, 4.361, 1.799], [-1.259, 2.18, 1.799], [-8.812, 2.18, 1.799], [-10.071, 0.0, 1.799], [-6.294, 2.18, 1.799], [-7.553, 0.0, 1.799], [-3.777, 2.18, 1.799], [-5.036, 0.0, 1.799], [-1.259, 0.727, 2.313], [-10.071, -1.454, 2.313], [0.0, 2.907, 2.313], [-7.553, -1.454, 2.313], [-8.812, 0.727, 2.313], [-5.036, 2.907, 2.313], [-6.294, 0.727, 2.313], [-2.518, 2.907, 2.313], [-3.777, 0.727, 2.313], [-1.26, 0.726, 3.853], [-10.072, -1.456, 3.854], [-0.002, 2.906, 3.853], [-7.554, -1.456, 3.853], [-8.814, 0.726, 3.853], [-5.037, 2.905, 3.853], [-6.295, 0.726, 3.853], [-2.52, 2.905, 3.853], [-3.777, 0.726, 3.854], [-8.813, -0.728, 4.366], [-11.331, -0.728, 4.366], [-6.296, -0.728, 4.366], [-2.519, 1.452, 4.368], [-3.778, -0.728, 4.366], [-5.036, 1.452, 4.368], [-10.073, 1.452, 4.367], [-1.261, 3.633, 4.367], [-7.555, 1.451, 4.368], [-8.814, -0.73, 5.907], [-6.296, -0.73, 5.908], [-3.779, 3.632, 5.908], [-0.002, 1.451, 5.907], [-2.519, 1.451, 5.909], [-10.073, 1.451, 5.909], [-5.037, 1.452, 5.909], [-1.261, 3.632, 5.909], [-7.555, 1.451, 5.909], [-10.073, -0.003, 6.419], [-7.555, -0.004, 6.419], [-6.296, 2.177, 6.421], [-2.52, -0.003, 6.42], [-1.26, 2.178, 6.42], [-8.814, 2.178, 6.42], [-0.002, 4.359, 6.42], [-5.038, -0.003, 6.42], [-3.778, 2.179, 6.42], [-6.296, 2.176, 7.969], [-7.555, -0.003, 7.968], [-2.519, -0.003, 7.969], [-10.073, -0.003, 7.968], [-1.261, 2.177, 7.969], [-0.001, -0.004, 7.969], [-5.037, -0.003, 7.968], [-8.814, 2.177, 7.969], [-3.779, 2.176, 7.969], [-6.296, 0.722, 8.455], [-8.814, 0.723, 8.454], [-0.002, 2.903, 8.454], [-3.778, 0.723, 8.455], [-7.555, -1.458, 8.454], [-2.521, 2.904, 8.454], [-1.26, 0.723, 8.453], [-10.072, -1.456, 8.453], [-5.037, 2.904, 8.454], [-8.815, 0.72, 9.56], [-6.294, 0.726, 9.561], [0.0, 2.903, 9.559], [-3.777, 0.719, 9.56], [-2.522, 2.905, 9.56], [-1.26, 0.728, 9.559], [-7.556, -1.454, 9.56], [-10.072, -1.462, 9.558], [-5.036, 2.901, 9.559], [-3.49, 1.884, 12.705], [-10.287, -0.297, 12.705], [-1.224, 4.064, 12.704], [-8.022, 1.884, 12.704], [-5.756, -0.297, 12.705], [-3.49, -0.297, 14.294], [-5.756, 1.884, 14.294], [-8.022, -0.297, 14.294], [-10.288, 1.884, 14.293], [-1.224, 1.883, 14.293], [-10.288, -0.297, 16.047], [-8.022, 1.883, 16.047], [-3.49, 1.883, 16.047], [-1.224, 4.064, 16.047], [-5.756, -0.297, 16.047], [-10.288, 1.883, 17.727], [-8.022, -0.297, 17.727], [-3.49, -0.297, 17.727], [-1.224, 1.883, 17.727], [-5.756, 1.883, 17.727], [-10.288, -0.297, 19.426], [-8.022, 1.883, 19.426], [-3.49, 1.883, 19.426], [-1.224, 4.064, 19.426], [-5.756, -0.297, 19.426], [-10.288, 1.883, 21.126], [-8.022, -0.297, 21.126], [-3.49, -0.297, 21.126], [-1.224, 1.883, 21.126], [-5.756, 1.883, 21.126], [-10.288, -0.297, 22.808], [-8.022, 1.883, 22.808], [-3.49, 1.883, 22.808], [-1.224, 4.064, 22.808], [-5.756, -0.297, 22.808]]}}, {"contact_face": "(110)", "contact_strains_percent": [2.6, -5.8], "area_angstrom2": 43.9, "formula": "C176H16Os16Zr17", "electron_barrier_eV": 4.38, "hole_barrier_eV": 0.91, "interface_energy_J_per_m2": 1.34, "rough_electron_barriers_at_the_semiconductors_upper_and_lower_faces_from_the_field_in_its_middle_eV": [4.21, 4.56], "k_mesh": [6, 4, 1], "largest_force_eV_per_angstrom": 0.167, "relaxation_settled": true, "thickest_mixed_layer_angstrom": 0.0, "contact_atoms": 33, "contact_atoms_over_3.6_angstrom_from_the_semiconductors": 33, "structure_from_the_learned_potential": {"lattice_angstrom": [[0.0, 4.361, 0.0], [-10.071, 0.0, 0.0], [-2.604, 1.363, 40.506]], "species": ["Zr", "Zr", "Zr", "Os", "Os", "Os", "Os", "Os", "Os", "Zr", "Zr", "Zr", "H", "H", "H", "H", "H", "H", "H", "H", "C", "C", "C", "C", "C", "C", "C", "C", "C", "C", "C", "C", "C", "C", "C", "C", "C", "C", "C", "C", "C", "C", "C", "C", "C", "C", "C", "C", "C", "C", "C", "C", "C", "C", "C", "C", "C", "C", "C", "C", "C", "C", "C", "C", "C", "C", "C", "C", "C", "C", "C", "C", "C", "C", "C", "C", "C", "C", "C", "C", "C", "C", "C", "C", "C", "C", "C", "C", "C", "C", "C", "C", "C", "C", "C", "C", "C", "C", "C", "C", "C", "C", "C", "C", "C", "C", "C", "C", "C", "C", "C", "C", "C", "C", "C", "C", "C", "C", "C", "C", "C", "C", "C", "C", "C", "C", "C", "C", "C", "C", "C", "C", "C", "C", "C", "C", "C", "C", "C", "C", "C", "C", "C", "C", "C", "C", "C", "C", "C", "C", "C", "C", "C", "C", "C", "C", "C", "C", "C", "C", "C", "C", "C", "C", "C", "C", "C", "C", "C", "C", "C", "C", "C", "C", "C", "C", "C", "C", "C", "C", "C", "C", "C", "C", "C", "C", "C", "C", "C", "C", "C", "C", "C", "C", "C", "C", "H", "H", "H", "H", "H", "H", "H", "H", "Zr", "Zr", "Os", "Zr", "Os", "Os", "Os", "Zr", "Zr", "Os", "Os", "Os", "Zr", "Zr", "Zr", "Os", "Os", "Os", "Zr", "Zr", "Zr"], "cartesian_positions_angstrom": [[-8.323, 2.245, -16.697], [-1.612, 2.245, -16.697], [-4.968, 2.244, -16.72], [0.066, 0.064, -16.73], [-6.643, 0.063, -16.739], [-3.296, 0.063, -16.74], [0.068, 2.24, -14.565], [-3.293, 2.24, -14.568], [-6.642, 2.24, -14.567], [-8.32, 0.062, -14.234], [-4.962, 0.062, -14.25], [-1.606, 0.062, -14.235], [-6.294, 2.184, -11.622], [-5.038, 4.362, -11.618], [-3.764, 2.185, -11.621], [-8.818, 2.178, -11.611], [-7.525, -0.003, -11.605], [-10.06, -0.003, -11.604], [-1.251, 2.182, -11.607], [-2.537, 4.363, -11.604], [-6.292, 2.182, -10.515], [-8.81, 2.18, -10.508], [-3.773, 2.183, -10.514], [-1.257, 2.181, -10.504], [-5.034, 4.364, -10.502], [-10.064, -0.001, -10.497], [-7.549, -0.003, -10.495], [-2.516, 4.365, -10.495], [-5.033, 2.908, -10.028], [-7.55, 2.902, -10.018], [-8.806, 0.727, -10.019], [-6.292, 0.731, -10.018], [-3.777, 0.731, -10.02], [-10.068, 2.906, -10.019], [-2.516, 2.909, -10.022], [-1.252, 0.726, -10.022], [-5.035, 2.908, -8.479], [-7.55, 2.91, -8.47], [-8.81, 0.726, -8.468], [-6.293, 0.732, -8.468], [-3.775, 0.727, -8.469], [0.001, 2.907, -8.472], [-2.519, 2.904, -8.474], [-1.254, 0.728, -8.472], [-6.29, 3.636, -7.96], [-7.553, 1.458, -7.957], [-8.811, 3.632, -7.958], [-5.032, 1.458, -7.958], [-1.26, 3.632, -7.963], [-2.513, 1.452, -7.959], [-3.776, 3.632, -7.961], [-10.068, 1.456, -7.954], [-6.29, 3.635, -6.419], [-7.552, 1.455, -6.417], [-8.807, 3.635, -6.418], [-5.032, 1.452, -6.418], [-1.255, 3.633, -6.424], [-2.515, 1.451, -6.42], [-10.068, 1.451, -6.414], [-3.774, 3.633, -6.421], [-6.291, 2.18, -5.907], [-8.811, 2.182, -5.904], [-5.03, 4.36, -5.905], [-7.548, 4.361, -5.904], [-3.773, 2.179, -5.907], [-1.258, 2.18, -5.906], [0.003, -0.003, -5.905], [-2.514, -0.003, -5.907], [-6.291, 2.182, -4.366], [-8.814, 2.183, -4.364], [-7.554, -0.004, -4.363], [-5.035, 4.362, -4.366], [-3.776, 2.183, -4.367], [-0.001, 0.001, -4.366], [-1.26, 2.184, -4.366], [-2.518, 0.002, -4.367], [-3.776, 0.73, -3.851], [-5.034, 2.909, -3.849], [-1.259, 0.73, -3.852], [-2.518, 2.91, -3.851], [-8.813, 0.728, -3.851], [-0.002, 2.91, -3.85], [-6.295, 0.727, -3.851], [-7.552, 2.903, -3.849], [-3.777, 0.727, -2.313], [-5.036, 2.907, -2.313], [-1.259, 0.727, -2.313], [-2.518, 2.907, -2.313], [-8.812, 0.727, -2.313], [0.0, 2.907, -2.313], [-6.294, 0.727, -2.313], [-7.553, 2.907, -2.313], [-2.518, 1.454, -1.799], [-3.777, 3.634, -1.799], [0.0, 1.454, -1.799], [-1.259, 3.634, -1.799], [-7.553, 1.454, -1.799], [-8.812, 3.634, -1.799], [-5.036, 1.454, -1.799], [-6.294, 3.634, -1.799], [-2.518, 1.454, -0.257], [-3.777, 3.634, -0.257], [0.0, 1.454, -0.257], [-1.259, 3.634, -0.257], [-7.553, 1.454, -0.257], [-8.812, 3.634, -0.257], [-5.036, 1.454, -0.257], [-6.294, 3.634, -0.257], [-1.259, 2.18, 0.257], [-2.518, 4.361, 0.257], [-8.812, 2.18, 0.257], [0.0, 4.361, 0.257], [-6.294, 2.18, 0.257], [-7.553, 4.361, 0.257], [-3.777, 2.18, 0.257], [-5.036, 4.361, 0.257], [-1.259, 2.18, 1.799], [-2.518, 4.361, 1.799], [-8.812, 2.18, 1.799], [0.0, 4.361, 1.799], [-6.294, 2.18, 1.799], [-7.553, 4.361, 1.799], [-3.777, 2.18, 1.799], [-5.036, 4.361, 1.799], [0.0, 2.907, 2.313], [-1.259, 0.727, 2.313], [-7.553, 2.907, 2.313], [-8.812, 0.727, 2.313], [-5.036, 2.907, 2.313], [-6.294, 0.727, 2.313], [-2.518, 2.907, 2.313], [-3.777, 0.727, 2.313], [-0.001, 2.908, 3.85], [-1.26, 0.727, 3.85], [-7.56, 2.908, 3.849], [-8.818, 0.724, 3.851], [-5.039, 2.907, 3.85], [-6.297, 0.727, 3.848], [-2.521, 2.907, 3.85], [-3.782, 0.724, 3.85], [-8.815, 3.632, 4.364], [-5.039, 1.453, 4.362], [-7.557, 1.453, 4.362], [-6.299, 3.634, 4.359], [-0.002, 1.456, 4.365], [-2.521, 1.452, 4.365], [-3.78, 3.633, 4.363], [-1.26, 3.632, 4.365], [-8.819, 3.633, 5.899], [-6.3, 3.632, 5.899], [-2.523, 1.451, 5.907], [-5.041, 1.456, 5.9], [-0.005, 1.455, 5.903], [-7.556, 1.453, 5.906], [-3.782, 3.632, 5.901], [-1.263, 3.631, 5.905], [-7.559, 4.357, 6.414], [-1.264, 2.177, 6.416], [-3.782, 2.18, 6.412], [-2.523, -0.004, 6.414], [-6.296, 2.182, 6.414], [-5.041, 0.001, 6.409], [-0.004, 0.001, 6.414], [-8.816, 2.18, 6.414], [-3.783, 2.181, 7.95], [-1.267, 2.179, 7.954], [-8.819, 2.179, 7.955], [-2.525, 4.36, 7.953], [-5.044, 4.361, 7.95], [-7.561, -0.001, 7.953], [-6.3, 2.181, 7.954], [-0.004, -0.002, 7.953], [-7.559, 2.905, 8.468], [-0.008, 2.905, 8.466], [-1.262, 0.724, 8.463], [-3.784, 0.727, 8.462], [-5.04, 2.907, 8.465], [-2.525, 2.906, 8.461], [-8.819, 0.726, 8.471], [-6.302, 0.726, 8.469], [-1.265, 0.727, 10.011], [-7.558, 2.905, 10.015], [-3.783, 0.731, 10.01], [-2.526, 2.905, 10.009], [-10.078, 2.904, 10.014], [-8.819, 0.726, 10.018], [-6.301, 0.727, 10.017], [-5.042, 2.904, 10.014], [-1.266, 3.632, 10.487], [-6.3, 3.633, 10.494], [-8.817, 3.63, 10.496], [-3.784, 3.636, 10.488], [-2.522, 1.453, 10.496], [-7.559, 1.452, 10.504], [-0.008, 1.452, 10.499], [-5.042, 1.453, 10.501], [-6.302, 3.632, 11.599], [-8.805, 3.624, 11.6], [-7.557, 1.443, 11.606], [-2.523, 1.451, 11.602], [-1.286, 3.639, 11.6], [-0.021, 1.453, 11.604], [-5.03, 1.455, 11.606], [-3.764, 3.646, 11.6], [-0.924, 3.612, 14.427], [-4.149, 3.613, 14.43], [-2.535, 1.429, 14.594], [-7.571, 1.43, 16.363], [-2.534, 3.61, 16.698], [-5.866, 3.608, 16.686], [-9.279, 3.61, 16.687], [-0.814, 1.429, 16.698], [-4.255, 1.43, 16.702], [-5.927, 1.427, 19.014], [-9.218, 1.428, 19.014], [-2.536, 1.428, 19.057], [-7.569, 3.608, 18.928], [-0.841, 3.608, 19.072], [-4.228, 3.609, 19.073], [-5.902, 3.607, 21.384], [-9.242, 3.608, 21.384], [-2.536, 3.608, 21.399], [-7.57, 1.427, 21.37], [-0.854, 1.428, 21.43], [-4.214, 1.427, 21.43]]}, "structure_relaxed_in_r2scan": {"lattice_angstrom": [[0.0, 4.361, 0.0], [-10.071, 0.0, 0.0], [-2.605, 1.398, 40.641]], "species": ["Zr", "Zr", "Zr", "Os", "Os", "Os", "Os", "Os", "Os", "Zr", "Zr", "Zr", "H", "H", "H", "H", "H", "H", "H", "H", "C", "C", "C", "C", "C", "C", "C", "C", "C", "C", "C", "C", "C", "C", "C", "C", "C", "C", "C", "C", "C", "C", "C", "C", "C", "C", "C", "C", "C", "C", "C", "C", "C", "C", "C", "C", "C", "C", "C", "C", "C", "C", "C", "C", "C", "C", "C", "C", "C", "C", "C", "C", "C", "C", "C", "C", "C", "C", "C", "C", "C", "C", "C", "C", "C", "C", "C", "C", "C", "C", "C", "C", "C", "C", "C", "C", "C", "C", "C", "C", "C", "C", "C", "C", "C", "C", "C", "C", "C", "C", "C", "C", "C", "C", "C", "C", "C", "C", "C", "C", "C", "C", "C", "C", "C", "C", "C", "C", "C", "C", "C", "C", "C", "C", "C", "C", "C", "C", "C", "C", "C", "C", "C", "C", "C", "C", "C", "C", "C", "C", "C", "C", "C", "C", "C", "C", "C", "C", "C", "C", "C", "C", "C", "C", "C", "C", "C", "C", "C", "C", "C", "C", "C", "C", "C", "C", "C", "C", "C", "C", "C", "C", "C", "C", "C", "C", "C", "C", "C", "C", "C", "C", "C", "C", "C", "C", "H", "H", "H", "H", "H", "H", "H", "H", "Zr", "Zr", "Os", "Zr", "Os", "Os", "Os", "Zr", "Zr", "Os", "Os", "Os", "Zr", "Zr", "Zr", "Os", "Os", "Os", "Zr", "Zr", "Zr"], "cartesian_positions_angstrom": [[-8.322, 2.213, -16.865], [-1.609, 2.213, -16.865], [-4.965, 2.213, -16.879], [0.07, 0.032, -16.94], [-6.641, 0.032, -16.95], [-3.29, 0.032, -16.95], [0.07, 2.212, -14.743], [-3.292, 2.213, -14.746], [-6.64, 2.213, -14.746], [-8.321, 0.032, -14.457], [-4.966, 0.032, -14.468], [-1.612, 0.032, -14.455], [-6.298, 2.179, -11.625], [-5.038, 4.365, -11.624], [-3.773, 2.183, -11.619], [-8.817, 2.18, -11.616], [-7.548, 0.001, -11.618], [-10.069, 0.002, -11.616], [-1.254, 2.182, -11.618], [-2.522, 4.365, -11.616], [-6.296, 2.181, -10.52], [-8.812, 2.181, -10.512], [-3.776, 2.183, -10.514], [-1.257, 2.182, -10.514], [-5.036, 4.362, -10.512], [-10.07, 0.002, -10.509], [-7.554, -0.001, -10.508], [-2.516, 4.363, -10.507], [-5.038, 2.906, -10.03], [-7.553, 2.906, -10.025], [-8.811, 0.728, -10.027], [-6.295, 0.73, -10.03], [-3.777, 0.731, -10.03], [-10.07, 2.909, -10.024], [-2.516, 2.908, -10.027], [-1.256, 0.729, -10.028], [-5.034, 2.909, -8.481], [-7.555, 2.91, -8.476], [-8.814, 0.73, -8.476], [-6.294, 0.726, -8.479], [-3.775, 0.729, -8.479], [0.0, 2.908, -8.476], [-2.52, 2.91, -8.478], [-1.26, 0.725, -8.478], [-6.293, 3.633, -7.966], [-7.552, 1.455, -7.966], [-8.813, 3.637, -7.965], [-5.036, 1.455, -7.967], [-1.26, 3.632, -7.965], [-2.516, 1.456, -7.965], [-3.777, 3.637, -7.963], [-10.074, 1.455, -7.964], [-6.295, 3.633, -6.424], [-7.553, 1.455, -6.423], [-8.812, 3.636, -6.423], [-5.034, 1.453, -6.424], [-1.258, 3.632, -6.423], [-2.519, 1.453, -6.422], [-10.069, 1.454, -6.422], [-3.774, 3.636, -6.422], [-6.292, 2.18, -5.91], [-8.811, 2.182, -5.909], [-5.036, 4.36, -5.912], [-7.552, 4.362, -5.911], [-3.776, 2.182, -5.909], [-1.258, 2.178, -5.91], [-0.001, 0.0, -5.91], [-2.515, -0.0, -5.908], [-6.294, 2.18, -4.368], [-8.813, 2.183, -4.367], [-7.556, -0.0, -4.37], [-5.035, 4.362, -4.371], [-3.778, 2.182, -4.367], [0.0, 0.0, -4.369], [-1.258, 2.181, -4.368], [-2.518, 0.001, -4.367], [-3.777, 0.728, -3.854], [-5.037, 2.91, -3.854], [-1.258, 0.727, -3.854], [-2.518, 2.908, -3.854], [-8.813, 0.729, -3.854], [-0.001, 2.909, -3.853], [-6.296, 0.725, -3.855], [-7.553, 2.908, -3.854], [-3.777, 0.727, -2.313], [-5.036, 2.907, -2.313], [-1.259, 0.727, -2.313], [-2.518, 2.907, -2.313], [-8.812, 0.727, -2.313], [0.0, 2.907, -2.313], [-6.294, 0.727, -2.313], [-7.553, 2.907, -2.313], [-2.518, 1.454, -1.799], [-3.777, 3.634, -1.799], [0.0, 1.454, -1.799], [-1.259, 3.634, -1.799], [-7.553, 1.454, -1.799], [-8.812, 3.634, -1.799], [-5.036, 1.454, -1.799], [-6.294, 3.634, -1.799], [-2.518, 1.454, -0.257], [-3.777, 3.634, -0.257], [0.0, 1.454, -0.257], [-1.259, 3.634, -0.257], [-7.553, 1.454, -0.257], [-8.812, 3.634, -0.257], [-5.036, 1.454, -0.257], [-6.294, 3.634, -0.257], [-1.259, 2.18, 0.257], [-2.518, 4.361, 0.257], [-8.812, 2.18, 0.257], [0.0, 4.361, 0.257], [-6.294, 2.18, 0.257], [-7.553, 4.361, 0.257], [-3.777, 2.18, 0.257], [-5.036, 4.361, 0.257], [-1.259, 2.18, 1.799], [-2.518, 4.361, 1.799], [-8.812, 2.18, 1.799], [0.0, 4.361, 1.799], [-6.294, 2.18, 1.799], [-7.553, 4.361, 1.799], [-3.777, 2.18, 1.799], [-5.036, 4.361, 1.799], [0.0, 2.907, 2.313], [-1.259, 0.727, 2.313], [-7.553, 2.907, 2.313], [-8.812, 0.727, 2.313], [-5.036, 2.907, 2.313], [-6.294, 0.727, 2.313], [-2.518, 2.907, 2.313], [-3.777, 0.727, 2.313], [-0.002, 2.909, 3.852], [-1.258, 0.726, 3.855], [-7.554, 2.907, 3.854], [-8.814, 0.727, 3.854], [-5.036, 2.907, 3.854], [-6.294, 0.728, 3.855], [-2.517, 2.906, 3.854], [-3.777, 0.725, 3.853], [-8.813, 3.633, 4.366], [-5.034, 1.454, 4.369], [-7.554, 1.452, 4.367], [-6.294, 3.634, 4.366], [-0.0, 1.457, 4.368], [-2.519, 1.452, 4.367], [-3.776, 3.633, 4.367], [-1.259, 3.633, 4.369], [-8.814, 3.633, 5.908], [-6.294, 3.634, 5.908], [-2.52, 1.452, 5.908], [-5.037, 1.455, 5.91], [0.001, 1.455, 5.91], [-7.553, 1.453, 5.91], [-3.777, 3.633, 5.909], [-1.259, 3.632, 5.91], [-7.554, 4.359, 6.422], [-1.261, 2.178, 6.42], [-3.777, 2.18, 6.421], [-2.518, -0.001, 6.421], [-6.295, 2.181, 6.424], [-5.035, 0.0, 6.42], [-0.001, 0.001, 6.421], [-8.81, 2.18, 6.423], [-3.778, 2.182, 7.963], [-1.258, 2.181, 7.962], [-8.811, 2.179, 7.966], [-2.517, 4.359, 7.962], [-5.035, 4.362, 7.962], [-7.554, -0.0, 7.965], [-6.295, 2.178, 7.967], [-0.001, -0.002, 7.962], [-7.553, 2.907, 8.477], [0.001, 2.906, 8.477], [-1.258, 0.727, 8.475], [-3.776, 0.727, 8.474], [-5.037, 2.908, 8.477], [-2.518, 2.905, 8.474], [-8.814, 0.726, 8.478], [-6.295, 0.724, 8.48], [-1.26, 0.729, 10.023], [-7.551, 2.902, 10.028], [-3.776, 0.728, 10.023], [-2.52, 2.908, 10.022], [-10.069, 2.908, 10.027], [-8.811, 0.726, 10.028], [-6.294, 0.725, 10.03], [-5.037, 2.903, 10.027], [-1.259, 3.634, 10.501], [-6.294, 3.632, 10.513], [-8.808, 3.633, 10.51], [-3.78, 3.634, 10.504], [-2.519, 1.455, 10.507], [-7.552, 1.451, 10.519], [-0.0, 1.454, 10.508], [-5.035, 1.45, 10.514], [-6.298, 3.633, 11.619], [-8.807, 3.636, 11.617], [-7.552, 1.453, 11.623], [-2.52, 1.453, 11.612], [-1.271, 3.633, 11.612], [-0.006, 1.452, 11.614], [-5.027, 1.449, 11.62], [-3.767, 3.632, 11.614], [-0.934, 3.611, 14.429], [-4.136, 3.611, 14.429], [-2.535, 1.43, 14.588], [-7.571, 1.43, 16.429], [-2.536, 3.611, 16.705], [-5.84, 3.611, 16.705], [-9.302, 3.611, 16.705], [-0.813, 1.43, 16.688], [-4.258, 1.43, 16.688], [-5.934, 1.43, 19.014], [-9.208, 1.43, 19.014], [-2.536, 1.43, 19.044], [-7.571, 3.611, 18.946], [-0.844, 3.611, 19.052], [-4.228, 3.611, 19.052], [-5.898, 3.611, 21.352], [-9.244, 3.611, 21.352], [-2.536, 3.611, 21.361], [-7.571, 1.43, 21.365], [-0.854, 1.43, 21.403], [-4.217, 1.43, 21.403]]}}, {"contact_face": "(111)", "contact_strains_percent": [-5.8, -5.8], "area_angstrom2": 32.9, "formula": "C120H12Os12Zr14", "electron_barrier_eV": 3.32, "hole_barrier_eV": 1.98, "interface_energy_J_per_m2": 0.78, "k_mesh": [6, 4, 1], "largest_force_eV_per_angstrom": 0.218, "relaxation_settled": true, "thickest_mixed_layer_angstrom": 0.0, "contact_atoms": 26, "contact_atoms_over_3.6_angstrom_from_the_semiconductors": 26, "structure_from_the_learned_potential": {"lattice_angstrom": [[0.0, 4.361, 0.0], [-7.553, 0.0, 0.0], [0.009, -1.469, 38.273]], "species": ["Os", "Os", "Zr", "Zr", "Os", "Os", "Zr", "Zr", "H", "H", "H", "H", "H", "H", "C", "C", "C", "C", "C", "C", "C", "C", "C", "C", "C", "C", "C", "C", "C", "C", "C", "C", "C", "C", "C", "C", "C", "C", "C", "C", "C", "C", "C", "C", "C", "C", "C", "C", "C", "C", "C", "C", "C", "C", "C", "C", "C", "C", "C", "C", "C", "C", "C", "C", "C", "C", "C", "C", "C", "C", "C", "C", "C", "C", "C", "C", "C", "C", "C", "C", "C", "C", "C", "C", "C", "C", "C", "C", "C", "C", "C", "C", "C", "C", "C", "C", "C", "C", "C", "C", "C", "C", "C", "C", "C", "C", "C", "C", "C", "C", "C", "C", "C", "C", "C", "C", "C", "C", "C", "C", "C", "C", "C", "C", "C", "C", "C", "C", "C", "C", "C", "C", "C", "C", "H", "H", "H", "H", "H", "H", "Zr", "Zr", "Os", "Os", "Zr", "Zr", "Os", "Os", "Zr", "Zr", "Os", "Os", "Zr", "Zr", "Os", "Os", "Zr", "Zr"], "cartesian_positions_angstrom": [[-1.262, 3.638, -17.152], [-5.038, 1.458, -17.152], [-2.52, 1.459, -16.11], [-6.296, 3.639, -16.11], [-7.556, 1.457, -15.213], [-3.779, 3.637, -15.213], [-1.26, 3.638, -14.163], [-5.037, 1.457, -14.163], [-1.235, 2.158, -11.607], [-6.302, 2.188, -11.611], [-5.022, 4.336, -11.604], [-3.747, 2.186, -11.609], [-2.524, 0.008, -11.611], [-7.525, 0.01, -11.608], [-1.246, 2.178, -10.497], [-5.025, -0.003, -10.494], [-6.282, 2.177, -10.5], [-3.766, 2.175, -10.498], [0.011, -0.002, -10.498], [-2.503, -0.006, -10.5], [0.014, 2.905, -10.022], [-3.762, 0.72, -10.017], [-5.024, 2.902, -10.019], [-2.505, 2.901, -10.019], [-1.247, 0.724, -10.02], [-6.284, 0.724, -10.019], [-3.77, 0.725, -8.466], [-2.508, 2.903, -8.471], [-6.284, 0.722, -8.47], [-5.025, 2.903, -8.469], [0.008, 2.903, -8.471], [-1.249, 0.726, -8.469], [-1.25, 3.632, -7.956], [-6.284, 3.629, -7.959], [-2.509, 1.45, -7.958], [-3.766, 3.63, -7.96], [-5.028, 1.451, -7.956], [0.012, 1.449, -7.957], [-1.249, 3.63, -6.414], [-2.512, 1.448, -6.417], [-3.77, 3.634, -6.42], [-6.285, 3.629, -6.417], [0.009, 1.452, -6.417], [-5.026, 1.452, -6.417], [-3.768, 2.181, -5.903], [-2.51, 4.354, -5.905], [-1.252, 2.175, -5.904], [-5.028, 4.359, -5.907], [0.011, 4.359, -5.905], [-6.285, 2.177, -5.904], [-2.511, -0.003, -4.366], [-1.254, 2.179, -4.365], [-3.772, 2.178, -4.363], [-5.031, 0.001, -4.367], [-6.288, 2.178, -4.365], [-7.55, 4.36, -4.365], [-3.77, 0.724, -3.852], [-5.029, 2.908, -3.852], [-1.254, 0.726, -3.851], [-2.513, 2.905, -3.851], [-6.29, 0.724, -3.85], [-7.547, 2.905, -3.852], [-3.777, 0.727, -2.313], [-5.036, 2.907, -2.313], [-1.259, 0.727, -2.313], [-2.518, 2.907, -2.313], [-6.294, 0.727, -2.313], [-7.553, 2.907, -2.313], [-2.518, 1.454, -1.799], [-3.777, 3.634, -1.799], [0.0, 1.454, -1.799], [-1.259, 3.634, -1.799], [-5.036, 1.454, -1.799], [-6.294, 3.634, -1.799], [-2.518, 1.454, -0.257], [-3.777, 3.634, -0.257], [0.0, 1.454, -0.257], [-1.259, 3.634, -0.257], [-5.036, 1.454, -0.257], [-6.294, 3.634, -0.257], [-1.259, 2.18, 0.257], [-2.518, 4.361, 0.257], [-6.294, 2.18, 0.257], [0.0, 4.361, 0.257], [-3.777, 2.18, 0.257], [-5.036, 4.361, 0.257], [-1.259, 2.18, 1.799], [-2.518, 4.361, 1.799], [-6.294, 2.18, 1.799], [0.0, 4.361, 1.799], [-3.777, 2.18, 1.799], [-5.036, 4.361, 1.799], [0.0, 2.907, 2.313], [-1.259, 0.727, 2.313], [-5.036, 2.907, 2.313], [-6.294, 0.727, 2.313], [-2.518, 2.907, 2.313], [-3.777, 0.727, 2.313], [0.001, 2.906, 3.851], [-1.258, 0.726, 3.851], [-5.035, 2.906, 3.85], [-6.297, 0.724, 3.852], [-2.519, 2.902, 3.85], [-3.776, 0.725, 3.85], [-2.517, 1.45, 4.364], [-3.776, 3.633, 4.364], [-6.293, 3.631, 4.365], [-5.037, 1.451, 4.361], [-1.261, 3.631, 4.362], [-7.554, 1.453, 4.364], [-3.774, 3.632, 5.906], [-2.515, 1.458, 5.905], [-5.036, 1.454, 5.902], [-1.256, 3.634, 5.903], [-6.293, 3.633, 5.905], [-7.55, 1.455, 5.904], [-2.515, 4.363, 6.416], [-1.254, 2.181, 6.419], [-6.292, 2.18, 6.418], [-5.033, 4.361, 6.418], [-3.778, 2.178, 6.42], [0.002, 0.001, 6.418], [-6.293, 2.18, 7.963], [-2.518, -0.001, 7.964], [0.003, 4.359, 7.965], [-5.035, -0.001, 7.968], [-1.258, 2.179, 7.967], [-3.775, 2.179, 7.966], [-2.517, 2.907, 8.445], [-5.035, 2.906, 8.443], [-3.776, 0.726, 8.442], [-1.258, 0.723, 8.443], [-6.293, 0.727, 8.444], [-7.551, 2.905, 8.444], [-2.531, 2.928, 9.557], [-3.754, 0.733, 9.554], [-5.035, 2.881, 9.555], [-1.263, 0.699, 9.555], [-6.307, 0.74, 9.556], [-7.53, 2.917, 9.556], [-5.024, 4.355, 12.054], [-1.247, 2.174, 12.054], [-6.283, 2.174, 13.106], [-2.506, 4.354, 13.106], [-7.542, 4.354, 14.0], [-3.766, 2.174, 14.0], [-1.25, 2.172, 15.041], [-5.026, 4.352, 15.041], [-6.284, 2.173, 16.058], [-2.507, 4.353, 16.058], [-7.546, 4.352, 17.079], [-3.769, 2.171, 17.079], [-5.026, 4.352, 18.081], [-1.25, 2.172, 18.081], [-6.288, 2.17, 19.084], [-2.511, 4.351, 19.084], [-3.768, 2.172, 20.104], [-7.545, 4.352, 20.104]]}, "structure_relaxed_in_r2scan": {"lattice_angstrom": [[0.0, 4.361, 0.0], [-7.553, 0.0, 0.0], [0.023, -1.471, 38.352]], "species": ["Os", "Os", "Zr", "Zr", "Os", "Os", "Zr", "Zr", "H", "H", "H", "H", "H", "H", "C", "C", "C", "C", "C", "C", "C", "C", "C", "C", "C", "C", "C", "C", "C", "C", "C", "C", "C", "C", "C", "C", "C", "C", "C", "C", "C", "C", "C", "C", "C", "C", "C", "C", "C", "C", "C", "C", "C", "C", "C", "C", "C", "C", "C", "C", "C", "C", "C", "C", "C", "C", "C", "C", "C", "C", "C", "C", "C", "C", "C", "C", "C", "C", "C", "C", "C", "C", "C", "C", "C", "C", "C", "C", "C", "C", "C", "C", "C", "C", "C", "C", "C", "C", "C", "C", "C", "C", "C", "C", "C", "C", "C", "C", "C", "C", "C", "C", "C", "C", "C", "C", "C", "C", "C", "C", "C", "C", "C", "C", "C", "C", "C", "C", "C", "C", "C", "C", "C", "C", "H", "H", "H", "H", "H", "H", "Zr", "Zr", "Os", "Os", "Zr", "Zr", "Os", "Os", "Zr", "Zr", "Os", "Os", "Zr", "Zr", "Os", "Os", "Zr", "Zr"], "cartesian_positions_angstrom": [[-1.277, 3.644, -17.194], [-5.054, 1.464, -17.194], [-2.536, 1.464, -16.108], [-6.313, 3.644, -16.108], [-7.568, 1.464, -15.259], [-3.792, 3.644, -15.259], [-1.28, 3.644, -14.192], [-5.056, 1.464, -14.192], [-1.259, 2.172, -11.622], [-6.308, 2.18, -11.623], [-5.035, 4.348, -11.622], [-3.774, 2.191, -11.623], [-2.53, -0.003, -11.62], [-7.546, 0.013, -11.623], [-1.261, 2.183, -10.514], [-5.04, -0.002, -10.514], [-6.298, 2.183, -10.514], [-3.779, 2.179, -10.516], [-0.002, 0.004, -10.515], [-2.52, 0.001, -10.512], [-0.003, 2.912, -10.03], [-3.782, 0.726, -10.03], [-5.037, 2.905, -10.03], [-2.521, 2.908, -10.032], [-1.26, 0.728, -10.031], [-6.295, 0.73, -10.032], [-3.778, 0.724, -8.481], [-2.518, 2.906, -8.48], [-6.296, 0.73, -8.481], [-5.039, 2.91, -8.48], [-0.0, 2.911, -8.482], [-1.26, 0.726, -8.482], [-1.26, 3.634, -7.964], [-6.296, 3.638, -7.965], [-2.519, 1.451, -7.965], [-3.778, 3.632, -7.964], [-5.034, 1.456, -7.968], [-0.003, 1.457, -7.966], [-1.261, 3.635, -6.423], [-2.519, 1.453, -6.423], [-3.778, 3.634, -6.421], [-6.297, 3.636, -6.423], [-0.002, 1.455, -6.423], [-5.037, 1.455, -6.427], [-3.778, 2.179, -5.91], [-2.519, 4.361, -5.909], [-1.262, 2.182, -5.911], [-5.038, 4.363, -5.91], [-0.003, 4.362, -5.909], [-6.295, 2.181, -5.911], [-2.52, 0.003, -4.366], [-1.26, 2.181, -4.369], [-3.776, 2.182, -4.369], [-5.037, -0.003, -4.367], [-6.297, 2.18, -4.368], [-7.552, 4.361, -4.367], [-3.78, 0.73, -3.854], [-5.036, 2.904, -3.853], [-1.258, 0.727, -3.854], [-2.519, 2.909, -3.854], [-6.295, 0.726, -3.852], [-7.555, 2.908, -3.852], [-3.777, 0.727, -2.313], [-5.036, 2.907, -2.313], [-1.259, 0.727, -2.313], [-2.518, 2.907, -2.313], [-6.294, 0.727, -2.313], [-7.553, 2.907, -2.313], [-2.518, 1.454, -1.799], [-3.777, 3.634, -1.799], [0.0, 1.454, -1.799], [-1.259, 3.634, -1.799], [-5.036, 1.454, -1.799], [-6.294, 3.634, -1.799], [-2.518, 1.454, -0.257], [-3.777, 3.634, -0.257], [0.0, 1.454, -0.257], [-1.259, 3.634, -0.257], [-5.036, 1.454, -0.257], [-6.294, 3.634, -0.257], [-1.259, 2.18, 0.257], [-2.518, 4.361, 0.257], [-6.294, 2.18, 0.257], [0.0, 4.361, 0.257], [-3.777, 2.18, 0.257], [-5.036, 4.361, 0.257], [-1.259, 2.18, 1.799], [-2.518, 4.361, 1.799], [-6.294, 2.18, 1.799], [0.0, 4.361, 1.799], [-3.777, 2.18, 1.799], [-5.036, 4.361, 1.799], [0.0, 2.907, 2.313], [-1.259, 0.727, 2.313], [-5.036, 2.907, 2.313], [-6.294, 0.727, 2.313], [-2.518, 2.907, 2.313], [-3.777, 0.727, 2.313], [0.0, 2.91, 3.853], [-1.259, 0.73, 3.853], [-5.035, 2.906, 3.852], [-6.294, 0.727, 3.853], [-2.517, 2.91, 3.852], [-3.776, 0.727, 3.853], [-2.518, 1.456, 4.364], [-3.777, 3.634, 4.368], [-6.293, 3.634, 4.365], [-5.034, 1.452, 4.367], [-1.259, 3.637, 4.368], [-7.552, 1.456, 4.362], [-3.778, 3.633, 5.912], [-2.517, 1.451, 5.908], [-5.035, 1.456, 5.91], [-1.258, 3.634, 5.911], [-6.296, 3.634, 5.908], [-7.555, 1.455, 5.906], [-2.518, 4.358, 6.425], [-1.26, 2.18, 6.427], [-6.296, 2.18, 6.424], [-5.037, 4.362, 6.424], [-3.775, 2.179, 6.424], [-0.0, 0.002, 6.425], [-6.293, 2.182, 7.973], [-2.519, 0.001, 7.972], [0.001, 4.359, 7.974], [-5.034, 0.001, 7.973], [-1.258, 2.182, 7.976], [-3.777, 2.182, 7.972], [-2.519, 2.908, 8.457], [-5.035, 2.908, 8.46], [-3.776, 0.73, 8.455], [-1.259, 0.726, 8.457], [-6.294, 0.728, 8.454], [-7.551, 2.906, 8.459], [-2.532, 2.919, 9.565], [-3.757, 0.732, 9.563], [-5.046, 2.891, 9.568], [-1.266, 0.708, 9.565], [-6.308, 0.74, 9.563], [-7.532, 2.909, 9.567], [-5.024, 4.354, 12.094], [-1.248, 2.173, 12.093], [-6.289, 2.174, 13.159], [-2.512, 4.354, 13.158], [-7.545, 4.354, 14.006], [-3.768, 2.174, 14.006], [-1.25, 2.174, 15.091], [-5.027, 4.354, 15.091], [-6.288, 2.174, 16.079], [-2.511, 4.354, 16.079], [-7.546, 4.354, 17.12], [-3.77, 2.174, 17.12], [-5.029, 4.354, 18.124], [-1.252, 2.174, 18.124], [-6.288, 2.174, 19.127], [-2.512, 4.354, 19.127], [-3.771, 2.174, 20.169], [-7.547, 4.354, 20.169]]}}], "notes_on_the_results": {"notes": ["the search could add or remove atoms at the chemical potentials given, as if from a reservoir, and the interface energy includes what that gained; had the two crystals been their only source, with pure elements left over, the same cells would give 1.37 J/m², or less if those elements reacted in turn"]}, "run_times": ["structure search with the learned potential PET-MAD, 4 runs (158 to 244 atoms): 1,461 to 3,040 s each on 16 vCPUs (AMD EPYC, Intel Xeon).", "r²SCAN relaxation in our DFT code, 3 runs (158 to 243 atoms): 244 to 1,505 s each on 16 vCPUs (AMD EPYC).", "r²SCAN single point in our DFT code, 3 runs (158 to 243 atoms): 282 to 752 s each on 16 vCPUs (AMD EPYC)."]}